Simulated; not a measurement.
{"formula": "LiCaCu2Cl6", "space_group": "P-1", "property": "relaxed structure and formation energy", "method": {"name": "r²SCAN+U (U = 3 eV on Cu)", "program": "dft", "known_error": "On oxides, oxysalts and halides of mono- and divalent Cu in our tests, each left out of the fit of its elements' energies, it missed measured formation enthalpies by 0.02 eV per atom on average. Its competing phases and elements may have used any of our builds. Put on one zero, their energies agreed within 0.13 meV per atom in nine of ten, but about one magnetic run in fifty ended in another state."}, "notes": ["A learned potential took the relaxation's first steps, and DFT finished it. No distortion of lower symmetry was looked for, except any that an order of spins or orbitals brings, so the crystal may be unstable against one.", "The hull is built from a list of measured and predicted phases of these elements, in the same method. Most of those were relaxed by a learned potential and then loosely by DFT, which in a few left the potential's cell as it was.", "The energies of the metals with a U, and of O₂, F₂ and Cl₂, each have a shift that is fitted to measured formation enthalpies.", "A label such as Cu1 counts that element's sites, in the structure's order.", "The formation energy is relative to bcc Li, fcc Ca, Cu's fitted energy and Cl₂'s fitted energy.", "Our list of phases has no other structure of this formula, so none was compared.", "In our tests on five chlorides and bromides, the gap in r²SCAN with a U was up to 1.5 eV too narrow.", "r²SCAN+U can choose the wrong magnetic order, or give one to a crystal that really has none."], "caution": "Some of these results are doubtful; see the notes after them.", "values": {"formation_energy_eV_per_atom": -1.554, "energy_above_hull_meV_per_atom": 47, "band_gap_eV": 0.28, "gap_is_direct": true, "least_direct_gap_eV": 0.28, "density_g_per_cm3": 2.81, "volume_Å3_per_atom": 22.84, "magnetic_order": "ferromagnetic", "kind_of_order_is_decided_in_this_method": false, "net_moment_μB_per_formula_unit": 1.0, "dimensions_of_bonding": 3, "is_polar": false, "nearest_neighbours_Å": {"Cu–Cl": 2.23, "Li–Cl": 2.49, "Ca–Cl": 2.67}, "neighbours": {"Li": "6 Cl at 2.49 to 2.83 Å [LiCl₆ octahedron, uneven bonds, angles 79 to 105°]", "Ca": "6 Cl at 2.67 to 2.78 Å [CaCl₆ octahedron, angles 79 to 99°]", "Cu1 and Cu2": "4 Cl at 2.23 to 2.47 Å [CuCl₄ tetrahedron, uneven bonds, angles 100 to 127°]", "Cl1 and Cl5": "2 Cu at 2.23 to 2.27 Å (107 to 123° apart) and 1 Li at 2.54 to 2.63 Å", "Cl2 and Cl6": "1 Cu at 2.25 to 2.28 Å, 1 Li at 2.49 Å and 1 Ca at 2.67 to 2.71 Å", "Cl3 and Cl4": "1 Cu at 2.44 to 2.47 Å, 2 Ca at 2.72 to 2.78 Å and 1 Li at 2.76 to 2.83 Å"}, "shortest_distances_of_other_pairs_Å": {"Cu–Cu": 3.6, "Li–Ca": 3.85, "Li–Cu": 3.98}, "lowest_mixture_of_other_formulas": [{"formula": "LiCu2Cl4", "space_group": "C2/c", "share_of_atoms": 0.7, "formation_energy_eV_per_atom": -1.119, "structure_is_from": "our own calculations"}, {"formula": "CaCl2", "space_group": "Pbcn", "share_of_atoms": 0.3, "formation_energy_eV_per_atom": -2.724, "structure_is_from": "the Materials Project"}], "energy_above_that_mixture_meV_per_atom": 47}, "structure": {"cell": {"a": 6.649, "b": 8.251, "c": 8.497, "alpha": 86, "beta": 80.77, "gamma": 83.89}, "sites": [["Li", "2i", 0.238, 0.2205, 0.2743], ["Ca", "2i", 0.2557, 0.6023, 0.9027], ["Cu", "2i", 0.2118, 0.0989, 0.7588], ["Cu", "2i", 0.3076, 0.7487, 0.4068], ["Cl", "2i", 0.104, 0.9416, 0.2893], ["Cl", "2i", 0.1077, 0.646, 0.6223], ["Cl", "2i", 0.1355, 0.2895, 0.9729], ["Cl", "2i", 0.3627, 0.5388, 0.2059], ["Cl", "2i", 0.3761, 0.2328, 0.5457], ["Cl", "2i", 0.4162, 0.8881, 0.855]], "relaxed_in": "r²SCAN+U (U = 3 eV on Cu)", "before_relaxation": {"source": "a calculated one from the Alexandria database", "space_group": "C2/c", "cell": {"a": 12.419, "b": 11.531, "c": 6.705, "beta": 101}, "sites": [["Li", "4e", 0, 0.2223, 0.25], ["Ca", "4e", 0, 0.6002, 0.25], ["Cu", "8f", 0.1764, 0.0801, 0.7977], ["Cl", "8f", 0.1177, 0.2355, 0.597], ["Cl", "8f", 0.1194, 0.4129, 0.1376], ["Cl", "8f", 0.1385, 0.0844, 0.1138]]}}, "notes_on_the_results": {"notes": ["The crystal's relaxation began in space group C2/c with 20 atoms in the primitive cell, and didn't keep that symmetry.", "Through its 6 Cl, Li shares edges with 3 Ca, and corners with 8 Cu. Through its 6 Cl, Ca shares edges with 3 Li and 2 Ca, and corners with 6 Cu. Through its 4 Cl, each Cu shares corners with 4 Li, 3 Ca and 2 Cu (Cu–Cl–Cu 107 to 123°).", "The magnetic order is undecided, since the lowest states are too close to rank with confidence.", "Occupations of the d shells' natural orbitals, out of 1 for each spin, with U = 3 eV on Cu: Cu2, majority 1.00 × 3, 0.99 × 2 and minority 1.00 × 2, 0.99 × 2, 0.64; Cu1, majority 1.00 × 2, 0.99 × 3 and minority 1.00 × 2, 0.99 × 2, 0.71.", "The electrons with a U may settle in several states, and this is the lowest that a search found in this cell.", "The band gap is direct, at the zone-boundary point k = (0.5, 0, 0). Both edges of the gap belong to the minority spin. The valence bands are as high at a point near k = (0.52, 0.33, 0.28), to within 0.01 eV. Here k is in the reciprocal axes of the conventional cell."]}, "run_times": {"relaxation_and_ground_state": ["The learned potential PET-MAD, first guess at the structure, which DFT may not use (20 atoms): 12 s on 4 vCPUs (Intel Xeon).", "r²SCAN+U single point, 3 runs (20 atoms): from 22 s to 33 s (both of those: 24 k-points, spin-polarised) on 4 vCPUs, summing to 81 s.", "r²SCAN+U single point, 61 runs: from 7 s (40 atoms, 8 k-points, spin-polarised, light settings) to 8.3 min (40 atoms, 112 k-points, spin-polarised) on 16 vCPUs, summing to 46 min.", "r²SCAN+U search for the lowest filling of the orbitals, 2 runs (20 atoms, spin-polarised, light settings): 6.2 min (9 k-points) and 7.6 min (8 k-points) on 4 vCPUs (Intel Xeon).", "r²SCAN+U search for the lowest filling of the orbitals (40 atoms, 4 k-points, spin-polarised, light settings): 20 s on 16 vCPUs (AMD EPYC).", "r²SCAN+U relaxation, 3 runs (spin-polarised): from 45 s (20 atoms, 45 k-points, 6 steps) to 2.9 min (40 atoms, 24 k-points, 12 steps) on 16 vCPUs (Intel Xeon), summing to 5.4 min.", "r²SCAN+U single point, 11 runs (spin-polarised, light settings): from 38 s (40 atoms, 18 k-points) to 4.6 min (40 atoms, 32 k-points) on 16 vCPUs, summing to 16 min.", "r²SCAN+U single point with band energies, 2 runs (20 atoms, 96 k-points, spin-polarised): 79 s (bands at 69 k-points) and 2.0 min (bands at 191 k-points) on 16 vCPUs (Intel Xeon).", "Together these used 20 vCPU-hours."]}}